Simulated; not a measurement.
{"step": "N2* → 2 N*", "face": "RuAl(100)", "about": "Part of a network of reactions for the thermal atomic layer deposition of RuAl on itself. The slab was cut from the crystal at rev-vdW-DF2's lattice (a = 2.993 Å), and is 8.8 Å thick, with its lowest 57% of atoms held and Al outermost. In rev-vdW-DF2 it had the lowest surface energy of 8 endings of 5 low-index faces that aren't polar, each in its smallest cell, at chemical potentials midway between those of the film's equilibria with its two neighbouring solids. In rev-vdW-DF2's tests of this slab with Cl, CO and an adatom, a finer k-mesh than the energies' moved an energy of adsorption by up to 0.02 eV (0.9%), a wider cell (where the site was the same) by 0.02 eV (0.9%), and more held layers by 0.02 eV (1.2%), where the percentages are of those energies' mean size.", "method": "Plane-wave PAW DFT in our DFT code. rev-vdW-DF2 made the structures and vibrations, from starts that learned potentials proposed, and r²SCAN+rVV10, optB88-vdW and RPBE are single points on those structures. optB88-vdW is close kin to rev-vdW-DF2, so their agreement shows little, and RPBE has no dispersion, so it binds large fragments too weakly. A star marks what is adsorbed. Each fragment is alone in its cell on a clean face, where a film that grows is crowded and rough. Energies are electronic, with no zero-point energy unless they say so. The slab is Al48Ru36, with its lowest 48 atoms held, in a cell of 1.07 nm² by 22.5 Å, with a dipole correction. Its k-mesh is 2×2 shifted for structures and 3×3 for energies, which are extrapolated from a Gaussian smearing of 0.2 eV. Each energy had a search for lower electronic states. rev-vdW-DF2's also tested for a magnet, and the other methods have spin only where it found one. Wavenumbers are with the slab held still, so by the reduced mass the stretch of a bond to one of its atoms is too low, by up to about half where that atom is much the lighter. Reactants and products are each at their lowest found, and apart, from runs that aren't among those timed here. Free molecules and solids were relaxed in rev-vdW-DF2 too, in cells and meshes of their own, and each method has one cutoff for them and the slab. Atoms count as bonded within 1.22 times the sum of their covalent radii plus 0.1 Å, and hollows of different stacking aren't told apart.", "search": "The learned potential PET-MAD began 18 scans and 40 guesses with the bonds half made, and refined the lowest, which it also tried at 24 other places. Another learned potential climbed from 32 copies of the lowest tops. DFT tried 1 of the lowest paths, and a lower one may exist. Moves between sites and conformers are taken to be faster than the step. One calculator jumped between all these structures, which is the likely cause of any warning on its trajectory's energy.", "known_errors": ["Against 15 barriers of small molecules on Ru, Rh, Ir and NiAl, derived from measurements (three are those of functionals that match molecular beams, one of them RPBE), the mean absolute error was 0.41 eV (46% of the mean size) in rev-vdW-DF2, 0.50 (55%) in r²SCAN+rVV10, 0.35 (39%) in optB88-vdW and 0.16 (18%) in RPBE. On average rev-vdW-DF2 put the 7 from the gas 0.56 eV (77%) too low, the 5 splittings on the surface 0.29 eV (31%) too low and the 3 recombinations 0.28 eV (22%) too high. In rev-vdW-DF2, 29 differences between them of over 0.2 eV (0.87 on average) were 58% off, and 86% had the right sign. So rev-vdW-DF2 missed our pass mark (0.2 eV and 25%, with differences under 50% off and 85% right in sign). RPBE met it. Trends between faces are barely tested. No measured case had a halogen, a precursor or a large ligand, or was on Mo or a silicide.", "A random 162 steps were searched again on PET-MAD alone, about three times as hard and from another seed. In rev-vdW-DF2 its top was over 0.1 eV lower (about 14% of a typical barrier) in 24, and that much higher in 11. Only 10 of the lower ones were converged saddles that lead to the products, and those were at most 0.5 eV lower.", "As a test of the program alone, VASP made r²SCAN+rVV10 single points on the same structures for 1099 steps of smaller fragments without spin. Its barriers differed from our DFT code's by a mean 0.004 eV (0.6% of their mean size), and by at most 0.03."], "outcome": "The top is a saddle that was converged on DFT's forces, with a negative curvature along its mode. DFT relaxations from its two sides gave the structures before and after it. Those could stop at 0.05 eV/Å, so either may be a shelf and no true minimum.", "top_above_the_reactants_eV": {"rev-vdW-DF2": 1.01, "r²SCAN+rVV10": 1.08, "optB88-vdW": 0.93, "RPBE": 1.09, "range": "0.16 eV, 16% of their mean size (0.15 eV without RPBE)"}, "top_above_the_free_molecule_eV": {"rev-vdW-DF2": 0.29, "r²SCAN+rVV10": 0.37, "optB88-vdW": 0.21, "RPBE": 1.2, "range": "0.99 eV, 191% of their mean size (0.16 eV without RPBE)", "signs": "agree"}, "reaction_energy_eV": {"rev-vdW-DF2": -0.5, "r²SCAN+rVV10": -0.35, "optB88-vdW": -0.6, "RPBE": -0.65, "range": "0.30 eV, 57% of their mean size (0.25 eV without RPBE)", "signs": "agree"}, "rates": {"about": "By transition-state theory, at kT/h over the highest in free energy of the top and the two sides, with no tunnelling, diffusion or count of equivalent paths. Where two fragments meet, a constant is per site, and is to be multiplied by both coverages. The adsorbate's atoms vibrate harmonically on a rigid slab, with imaginary modes and those under 50 cm⁻¹ raised to that, which understates the entropy of what is loosely bound.", "°C": [200, 300, 400], "forward": {"rev-vdW-DF2_zero_point_change_to_the_top_eV": -0.05, "rev-vdW-DF2_prefactor_over_the_top_at_300_°C_per_s": "1.1e+13", "log10_rate_constant_per_s": {"rev-vdW-DF2": [2.7, 4.6, 5.9], "r²SCAN+rVV10": [2.0, 4.0, 5.4], "optB88-vdW": [3.6, 5.3, 6.5], "RPBE": [1.9, 3.9, 5.3], "range": [1.7, 1.4, 1.2], "range_without_RPBE": [1.6, 1.3, 1.1]}}, "backward": {"rev-vdW-DF2_zero_point_change_to_the_top_eV": 0.02, "rev-vdW-DF2_prefactor_over_the_top_at_300_°C_per_s": "4.0e+12", "log10_rate_constant_per_s": {"rev-vdW-DF2": [-3.7, -0.9, 1.1], "r²SCAN+rVV10": [-2.9, -0.2, 1.7], "optB88-vdW": [-3.9, -1.0, 1.0], "RPBE": [-6.1, -2.8, -0.6], "range": [3.2, 2.6, 2.3], "range_without_RPBE": [1.0, 0.8, 0.7]}}, "from_the_gas": {"about": "Of an ideal gas that is trapped at every collision, and then either leaves or takes this step, on 15 sites a nm².", "collisions_per_site_and_s_at_10_Pa": [15000.0, 14000.0, 13000.0], "log10_chance_per_collision": {"rev-vdW-DF2": [-7.1, -6.5, -6.0], "r²SCAN+rVV10": [-7.9, -7.1, -6.6], "optB88-vdW": [-6.2, -5.7, -5.4], "RPBE": [-16.7, -14.4, -12.8], "range": [10.5, 8.7, 7.4], "range_without_RPBE": [1.7, 1.4, 1.2]}}}, "in_rev-vdW-DF2": {"apart": {"N2*": "N to 2 Al and 1 Ru (×2)", "N*": "N to 4 Al and 1 Ru"}, "along_the_path": {"before": {"eV_against_the_top_on_the_structures_mesh": -1.03, "parting_N1–N2_Å": 1.37, "bonded": "N to 2 Al and 1 Ru (×2)"}, "top": {"eV_against_the_top_on_the_structures_mesh": 0.0, "parting_N1–N2_Å": 2.03, "bonded": "N to 2 Al and 1 Ru (×2)"}, "after": {"eV_against_the_top_on_the_structures_mesh": -0.95, "parting_N1–N2_Å": 2.91, "bonded": "N to 2 Al and 2 Ru (×2)"}}, "at_the_top": {"bonds_to_the_slab_Å": {"N1–Al(s)": [1.83, 1.83], "N1–Ru(s)": [2.19], "N2–Al(s)": [1.83, 1.83], "N2–Ru(s)": [2.19]}, "bader_charge_e": -3.07, "bader_charges_e": {"N1": -1.54, "N2": -1.54}, "work_function_eV": {"clean": 3.36, "with_it": 3.72}, "d_band_centre_of_the_bonded_atoms_when_clean_eV": -1.24, "largest_move_of_a_slab_atom_Å": 0.2, "wavenumbers_cm-1": "402i 312 403 405 723 764", "structure_Å": "N1 0.00 0.00 0.75; N2 1.13 1.69 0.75; Ru(s) 0.56 0.85 -1.19; Al(s) 1.08 -1.34 0.13; Al(s) -1.66 0.48 0.13; Al(s) 0.05 3.03 0.13; Al(s) 2.78 1.21 0.13"}}, "notes": ["In RPBE the reactant lies above the free molecule at this structure, so that method's rates here mean little.", "No barrier was sought between the gas and its adsorbed state."], "run_times": ["a search for a fragment's poses with the learned potential PET-MAD (86 atoms): 236 s on 16 vCPUs (AMD EPYC).", "a search for a step's saddles with the learned potential PET-MAD (86 atoms): 665 s on 16 vCPUs (AMD EPYC).", "rev-vdW-DF2 search for a saddle and its ends in our DFT code, with the learned potential PET-MAD choosing the steps (86 atoms): 296 s on 16 vCPUs (AMD EPYC).", "rev-vdW-DF2 relaxation of a slab in our DFT code (84 atoms): 28 s on 16 vCPUs (AMD EPYC).", "rev-vdW-DF2 single point on a slab in our DFT code, with a search for lower electronic states, 3 runs (84 to 86 atoms): 15 to 245 s each on 16 vCPUs (AMD EPYC, Intel Xeon).", "r²SCAN+rVV10 single point on a slab in our DFT code, with a search for lower electronic states, 2 runs (84 to 86 atoms): 132 to 197 s each on 16 vCPUs (AMD EPYC).", "optB88-vdW single point on a slab in our DFT code, with a search for lower electronic states, 2 runs (84 to 86 atoms): 25 to 42 s each on 16 vCPUs (AMD EPYC).", "RPBE single point on a slab in our DFT code, with a search for lower electronic states, 2 runs (84 to 86 atoms): 26 to 41 s each on 16 vCPUs (AMD EPYC).", "searches for saddles and their ends with a learned potential, and not DFT (86 atoms): 7 s on one shared H100.", "rev-vdW-DF2 force constants of an adsorbate by finite differences in our DFT code (86 atoms): 159 s on 16 vCPUs (AMD EPYC)."]}